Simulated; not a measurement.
{"formula": "Tl3AcU2Te6", "space_group": "C2/m", "property": "orbital make-up of the electronic states", "method": {"name": "r²SCAN+rVV10, with Löwdin's projections of the states", "program": "our DFT code", "known_error": "In our tests on 61 crystals, our DFT code and VASP agreed within 0.05 eV on a centre and 1 point on a share nine times in ten, but another choice of orbitals often changes a share by 10 to 60% of itself, and typically moves a centre by 0.1 eV, or by 0.3 for an early metal's d and 0.7 for a metal's p."}, "notes": ["Our DFT code projects the states on free atoms' orbitals, made orthogonal by Löwdin's method, and our own script averages over energy, so counts and shares are approximate.", "A shell's centre is the mean energy of the middle 80% of its filled states, over all its element's atoms, and its marks are the means around their 10% and 90% points. Its count includes its share of the bonds, so a formally empty shell has one too.", "Energies are from the valence-band top, and states are counted down to −12 eV, or −17 for Tl 6s, Tl 6p, Ac 6d, U 6d, Te 5s and Te 5p. A shell may have gaps between its marks, so its centre is a mean and needn't be a level. Weight in a distant band can pull a mark far out, and the centre too.", "In reality the 5f states of U are much changed by spin–orbit coupling and by correlation, which are left out, so their figures are only a rough guide.", "The shares of the highest filled and the lowest empty state are means over any states that are degenerate with them. Those within 0.3 eV can differ, since a flatter band nearby can outweigh that state.", "The rest of the states lies in shells that aren't named, such as most elements' outer s, or in no orbital, as between the atoms. Most metals' empty p shells aren't projected on, so their neighbours' counts and shares take in part of that weight.", "The d shells of Ac and U are wide enough to take in part of the neighbours' states, so their weight in the filled states can be too high.", "The f shell of Ac is empty in the free atom, so its count is mixed in from other states, and its weight in the filled states depends much on the projection.", "These states are calculated without spin–orbit coupling, which would split Te 5p and Tl 6p, and could mix or swap the make-up of the band edges.", "The remaining notes are on the crystal's structure and ground state.", "A partly filled 5f shell has several states in r²SCAN, and a calculation can end in one that is up to 0.1 eV per atom above the lowest, with another gap and another ranking of the magnetic orders.", "The ground state's moments on uranium are the spins alone, without the orbital moments that spin–orbit coupling brings. The real moments on uranium, and their order, may be quite different, or they may vanish.", "The ground state's band edges weren't searched for again with spin–orbit coupling, so its gap with that may be too wide. The ground state's two gaps alone don't show whether spin–orbit coupling has inverted the bands.", "With moments on an open 5f shell, the gap in r²SCAN+rVV10 was typically one to two thirds of HSE06's in our tests, both without spin–orbit coupling, which may narrow them.", "With spin–orbit coupling a gap in r²SCAN+rVV10 is usually too narrow, unless the bands are inverted, so it needn't be nearer the real one than the gap without.", "r²SCAN+rVV10 can choose the wrong magnetic order, or give one to a crystal that really has none."], "structure": {"cell": {"a": 7.962, "b": 13.78, "c": 8.526, "beta": 108.13}, "sites": [["Tl", "2a", 0, 0, 0], ["Tl", "4g", 0, 0.337, 0], ["Ac", "2d", 0, 0.5, 0.5], ["U", "4h", 0, 0.1674, 0.5], ["Te", "4i", 0.2277, 0, 0.7228], ["Te", "8j", 0.2509, 0.173, 0.2729]], "relaxed_in": "r²SCAN+rVV10", "starting_structure": "a calculated one from the Alexandria database"}, "values": {"filled_shells": {"Tl 6s": {"electrons_per_atom": 1.9, "centre_eV": -5.42, "lower_mark_eV": -6.4, "upper_mark_eV": -1.8}, "Tl 6p": {"electrons_per_atom": 1.0, "centre_eV": null, "lower_mark_eV": null, "upper_mark_eV": -2.1}, "Ac 6d": {"electrons_per_atom": 1.9, "centre_eV": null, "lower_mark_eV": null, "upper_mark_eV": -1.5}, "Ac 5f": {"electrons_per_atom": 0.4, "centre_eV": -3.55, "lower_mark_eV": -10.6, "upper_mark_eV": -1.3}, "U 6d": {"electrons_per_atom": 2.0, "centre_eV": null, "lower_mark_eV": null, "upper_mark_eV": -1.8}, "U 5f": {"electrons_per_atom": 3.2, "centre_eV": -0.35, "lower_mark_eV": -1.7, "upper_mark_eV": -0.1}, "Te 5s": {"electrons_per_atom": 1.7, "centre_eV": -11.16, "lower_mark_eV": -11.9, "upper_mark_eV": -10.0}, "Te 5p": {"electrons_per_atom": 4.4, "centre_eV": -2.7, "lower_mark_eV": -4.4, "upper_mark_eV": -1.7}}, "shares_within_0.3_eV_of_the_valence_band_top_percent": {"U 5f": 85, "Te 5p": 6, "U 6d": 3, "Ac 6d": 3, "Tl 6p": 2, "the rest": 1}, "shares_within_0.3_eV_of_the_conduction_band_bottom_percent": {"U 6d": 46, "Ac 6d": 20, "U 5f": 13, "Te 5p": 10, "Tl 6p": 2, "Te 5s": 1, "Ac 5f": 1, "the rest": 8}, "shares_of_the_highest_filled_state_percent": {"U 5f": 84, "Te 5p": 11, "Tl 6p": 2, "Ac 5f": 1, "U 6d": 1, "the rest": 1}, "shares_of_the_lowest_empty_state_percent": {"U 6d": 53, "Ac 6d": 25, "Te 5p": 10, "U 5f": 1, "Te 5s": 1, "Tl 6p": 1, "the rest": 9}}, "ground_state": {"method": "r²SCAN+rVV10", "program": "our DFT code", "energy_above_hull_meV_per_atom": 15, "magnetic_order": "antiferromagnetic"}, "notes_on_the_results": {"notes": ["Part of Tl 6p lies far down, among the s bands, which pull its lower mark down to −11.2 eV, and can pull its centre too, which comes out at −4.34 eV, so neither is given as a value.", "Part of Ac 6d lies far down, among the s bands, which pull its lower mark down to −10.9 eV, and can pull its centre too, which comes out at −3.67 eV, so neither is given as a value.", "Part of U 6d lies far down, among the s bands, which pull its lower mark down to −10.7 eV, and can pull its centre too, which comes out at −3.63 eV, so neither is given as a value."]}, "run_times": {"this_property": ["Our DFT code, r²SCAN+rVV10 single point with density of states (24 atoms, 75 k-points, 256-point k-mesh for the density of states, spin-polarised): 6.7 min on 16 vCPUs (Intel Xeon)."]}}